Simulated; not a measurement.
{"formula": "InAlF6", "space_group": "C2/m", "property": "effective masses", "method": {"name": "r²SCAN+rVV10 without spin–orbit coupling or phonons, as the bare bands' conductivity masses, averaged over each edge's carriers at 300 K", "program": "The DFT code and BoltzTraP2 26.3.1", "known_error": "We have no test on bands as narrow as its holes', whose masses depend strongly on the functional, and whose real carriers often hop as small polarons, while in our tests the electrons' masses of 12 semiconductors were 8% off HSE06's."}, "notes": ["A carrier's mass is the harmonic mean over directions.", "The distance to the next band is the least at one k-point, among the states within 0.1 eV of the edge.", "Coordinates of k are in the reciprocal axes of the conventional cell.", "The remaining notes are on the crystal's structure and ground state.", "The gap of a halide in r²SCAN+rVV10 is typically 25 to 35% too narrow, by our tests."], "caution": "Some of these results are doubtful; see the notes after them.", "structure": {"cell": {"a": 4.964, "b": 8.056, "c": 4.855, "beta": 103.02}, "sites": [["In", "2a", 0, 0, 0], ["Al", "2d", 0, 0.5, 0.5], ["F", "4i", 0.2487, 0, 0.7135], ["F", "8j", 0.2063, 0.3485, 0.7353]], "relaxed_in": "r²SCAN+rVV10", "starting_structure": "a calculated one from the Alexandria database"}, "values": {"electron_mass_mₑ": 0.6, "electron_masses_by_direction_mₑ": {"at 6° from [101]": 0.52, "at 7° from [10−1]": 0.6, "along b": 0.73}, "electron_mass_within_layers_mₑ": 0.56, "electron_density_of_states_mass_mₑ": 0.6, "effective_density_of_conduction_states_at_300_K_per_cm3": 1.2e+19, "conduction_bottom_at": "Γ", "distance_to_the_next_conduction_band_eV": "over 5", "hole_mass_mₑ": 5.0, "hole_masses_by_direction_mₑ": {"along b": 3.0, "at 14° from the normal to the ab plane": 5.5, "at 14° from a": 12}, "hole_mass_within_layers_mₑ": 7.5, "hole_density_of_states_mass_mₑ": 11, "effective_density_of_valence_states_at_300_K_per_cm3": 9.8e+20, "valence_top_at": "near k = (0.38, 0, −0.56)", "distance_to_the_next_valence_band_eV": 0.0}, "ground_state": {"method": "r²SCAN+rVV10", "program": "dft", "energy_above_hull_meV_per_atom": 80, "magnetic_order": "none"}, "notes_on_the_results": {"notes": ["Electrons, whose edge lies at Γ: 0.52 mₑ at 6° from [101], 0.60 at 7° from [10−1] and 0.73 along b, with a harmonic mean of 0.60. Within the layers the mass runs from 0.52 mₑ at 6° from [101] to 0.60 at 7° from [10−1], with a harmonic mean of 0.56. Their density-of-states mass, with all bands and valleys, is 0.60 mₑ. At the edge's own wavevector, the next band lies 6.36 eV higher. Among the states within 0.1 eV of the edge, that vertical distance falls to about 6.08 eV.", "HSE06 puts the valence top at zone-boundary point k = (0, 1, 0), so the holes' masses may differ from these.", "The remaining notes are on the crystal's structure and ground state.", "Another structure of this formula, one from Alexandria in space group R-3, lies 77 meV per atom below the crystal."]}, "run_times": {"this_property": ["r²SCAN+rVV10 single point with band energies, 3 runs (8 atoms, 96 k-points): from 4 s (bands at 1 k-point) to 9 s (bands at 159 k-points) on 4 vCPUs (AMD EPYC), summing to 21 s.", "r²SCAN+rVV10 single point with band energies, 3 runs (8 atoms, 96 k-points): from 6 s (bands at 299 k-points) to 7 s (bands at 320 k-points) on 16 vCPUs (AMD EPYC), summing to 19 s.", "BoltzTraP2, band interpolation and Boltzmann transport (8 atoms, 6 bands, 588 irreducible k-points): 12 s on 4 vCPUs (AMD EPYC).", "Together these used 7.3 vCPU-minutes."]}}